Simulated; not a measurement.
{"formula": "Nb3Fe8Al", "space_group": "P3m1", "property": "orbital make-up of the electronic states", "method": {"name": "r²SCAN, with Löwdin's projections of the states", "program": "our DFT code", "known_error": "In our tests on 61 crystals, our DFT code and VASP agreed within 0.05 eV on a centre and 1 point on a share nine times in ten, but another choice of orbitals often changes a share by 10 to 60% of itself, and typically moves a centre by 0.1 eV, or by 0.3 for an early metal's d and 0.7 for a metal's p."}, "notes": ["Our DFT code projects the states on free atoms' orbitals, made orthogonal by Löwdin's method, and our own script averages over energy, so counts and shares are approximate.", "A shell's centre is the mean energy of the middle 80% of its filled states, over all its element's atoms, and its marks are the means around their 10% and 90% points. Its count includes its share of the bonds, so a formally empty shell has one too.", "Energies are from the Fermi level, and states are counted down to −12 eV, or −17 for Nb 4d and Al 3p. A shell may have gaps between its marks, so its centre is a mean and needn't be a level. Weight in a distant band can pull a mark far out, and the centre too.", "Densities of states are of both spins, and are converged to about 5%, except beside narrow peaks and in dips. Those at the Fermi level are averaged over about 0.1 eV, so beside a steep edge they take in its tail.", "The rest of the states lies in shells that aren't named, such as most elements' outer s, or in no orbital, as between the atoms. Most metals' empty p shells aren't projected on, so their neighbours' counts and shares take in part of that weight.", "The remaining notes are on the crystal's structure and ground state.", "r²SCAN puts the magnetic metals Cr, Fe and Co too low in energy beside many of their compounds, so one that has been made can seem unstable, most of all where that element is among its competing phases.", "r²SCAN can give a metal moments that are too large, or that the real one lacks, and can choose the wrong order."], "caution": "The crystal's structure or ground state is in some doubt; see the notes after the results.", "structure": {"cell": {"a": 4.849, "c": 7.88}, "sites": [["Nb", "1a", 0, 0, 0], ["Nb", "1a", 0, 0, 0.3851], ["Nb", "1b", "1/3", "2/3", 0.5072], ["Fe", "1c", "2/3", "1/3", 0.4424], ["Fe", "1c", "2/3", "1/3", 0.942], ["Fe", "3d", 0.4972, 0.5028, 0.192], ["Fe", "3d", 0.8347, 0.1653, 0.6945], ["Al", "1b", "1/3", "2/3", 0.8828]], "relaxed_in": "r²SCAN", "starting_structure": "a calculated one from the Materials Project"}, "values": {"filled_shells": {"Nb 4d": {"electrons_per_atom": 4.4, "centre_eV": -2.5, "lower_mark_eV": -4.8, "upper_mark_eV": -0.5}, "Fe 3d": {"electrons_per_atom": 6.7, "centre_eV": -2.59, "lower_mark_eV": -4.5, "upper_mark_eV": -0.9}, "Al 3p": {"electrons_per_atom": 2.6, "centre_eV": -3.52, "lower_mark_eV": -6.0, "upper_mark_eV": -1.0}}, "states_at_the_fermi_level_per_eV_per_atom": 0.76, "mean_states_per_eV_per_atom_in_ranges_from_the_fermi_level": {"−1.5 to 0 eV": 1.05, "−0.3 to 0 eV": 0.74, "0 to 0.3 eV": 0.81, "0 to 1.5 eV": 0.88}, "shares_at_the_fermi_level_percent": {"Fe 3d": 50, "Nb 4d": 39, "Al 3p": 3, "the rest": 9}, "states_at_the_fermi_level_per_eV_per_atom_of_its_element": {"Nb 4d": 1.17, "Fe 3d": 0.57, "Al 3p": 0.24}}, "ground_state": {"method": "r²SCAN", "program": "our DFT code", "energy_above_hull_meV_per_atom": 42, "magnetic_order": "ferrimagnetic", "kind_of_order_is_decided_in_this_method": false}, "notes_on_the_results": {"notes": ["Within 1.5 eV of the Fermi level the density of states, per eV and atom and averaged over about 0.1 eV, is highest (1.58) at −1.35 eV. Within 1.5 eV of the Fermi level it is lowest (0.57) at −0.35 eV.", "The remaining notes are on the crystal's structure and ground state.", "The magnetic order is undecided, since the lowest states are too close to rank with confidence."]}, "run_times": {"this_property": ["Our DFT code, r²SCAN single point with density of states (12 atoms, 405 k-points, 2,304-point k-mesh for the density of states, spin-polarised): 1.7 min on 16 vCPUs (AMD EPYC)."]}}